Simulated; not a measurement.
{"property": "capture of carriers at a defect's level", "host": "α-quartz SiO₂", "formula": "SiO2", "space_group": "P3_221", "defect": "B on a site of Si next to an interstitial Na", "symbol": "B_Si–Na_i", "level": "(-1/-2)", "method": "Every value is calculated by DFT, and not measured, in our plane-wave PAW DFT code. Each is under its method's name: the screened hybrid HSE06; DD-r²SCAN, which is r²SCAN with a share of 1/ε∞ = 0.417 of unscreened exact exchange; the middle-range hybrid HISS; or plain r²SCAN, whose gap is too narrow. The cell has 144 sites, on r²SCAN's lattice, with one mean-value k-point and smooth cutoffs centred on 510 eV (HSE06 and HISS) and 540 eV (DD-r²SCAN and r²SCAN). Each charge's start came from a search of many sites, shapes and spins in r²SCAN and HSE06, on an earlier build. HSE06 relaxed those starts. To find two states that a downhill path joins, one charge's structure is then given the other charge and relaxed. Each method relaxed both states at those spins, and followed each along the line through the minima, with closed shells kept unpolarised. Lower electronic states were searched for at both minima's structures, and not at the other points. The points take a looser SCF tolerance than the default, which moved a test's energy by under 0.2 meV. Where the carrier leaves its orbital on the defect, the difference of the two curves is extended as a straight line. Levels have Kumagai and Oba's correction (Phys. Rev. B 89, 195205), and count from that method's own band edges. The ions beyond the cell are added, as a second vibration that a point charge displaces, to the relaxation energies, Huang–Rhys factors, light, barriers and cross-sections. Cross-sections follow Alkauskas, Yan and Van de Walle (Phys. Rev. B 90, 075202), on each method's anharmonic curves. All take HSE06's electron–phonon coupling with the bands within 26 meV of the edge, uncorrected for the cell's charge, and a point charge's Sommerfeld factor at HSE06's harmonic mean mass. That analysis is by our own code. There is no spin–orbit coupling, dispersion term, vibrational entropy or narrowing of the gap by vibrations.", "lab_check": {"result": "This kind missed most of the marks that were set before it was compared with measurements. Only its levels passed. The figures are HSE06's, mostly for Si, Ge and GaN, and no gate oxide or silicon nitride was checked.", "levels": "Passed in HSE06 and DD-r²SCAN, and missed in the other two. 55 of 57 were found, and missed by 0.13 eV on average (10% of the gap), and by up to 0.67. DD-r²SCAN's missed by 0.13, HISS's by 0.18 and r²SCAN's by 0.28. Differences within a host missed by 0.14 eV, which is 90% of their mean size, though those over 0.2 eV had the right sign in 93% of pairs. The only three in oxides (Ga₂O₃ and ZnO) were all about 0.4 eV too shallow (34 to 71% of their depth). HSE06's gaps of GaN and AlN are 8% too narrow, and the other hybrids' 5 to 16% too wide. Oxides' gaps may be further off.", "relaxation_energies": "Missed. 20 were too large by 0.17 eV on average (53% of the measured mean), as an offset and not a factor, and the other hybrids' were larger still. In GaN about 0.07 eV of that comes from how the measured ones are defined. Changes within a host were good to 28%, and those over 0.1 eV had the right sign in 96% of pairs. Ten phonon energies were 37% too low, largely as they leave out the ions beyond the cell.", "light": "Missed. All 16 energies were too low, by 0.45 eV on average (17%; DD-r²SCAN's missed by 12% and HISS's by 11%) and by up to 1.3 in ZnO, though changes over 0.2 eV within a host all had the right sign. Ten widths in GaN were within 11% on average, but their order was unreliable.", "cross_sections": "Missed badly. 30 of 44 got a value. The 16 that release under three times their relaxation energy were off by a median factor of 10, and by up to 10⁵. The other 14 were off by a median factor of about 6,000, and by up to 10¹⁰ or more, nearly all too low, as were all 7 at attractive centres.", "barriers": "Missed. The cross-sections' own had a value for only 11, which missed by 0.02 eV on average, or as much as their size. Of the 16 classical barriers on the curves, 8 were under 0.1 eV, and the rest were 0.12 to 2.3 eV. So a high barrier or a small cross-section here doesn't show that the real capture is slow."}, "known_error": "A random sample, of 69 levels of 25 defects, was repeated in HSE06 in a cell about twice as large, at one k-point. In gaps over 2 eV the levels moved by 0.3% of the gap on average, the relaxation energies by 1.5% of their mean and the barriers by 5% of theirs. In narrower gaps those were 1.3%, 7% and 27%, the last mostly in a few cases. Cross-sections typically moved under twofold, but at worst by over 10⁵ (in Ge). By the later, fuller set of those repeats, about one in nine distances between the minima, and one in seven Huang–Rhys factors, moved by 10% or more. Searching 26 crossings in all coordinates changed their barriers by about 20% of their mean, and lowered 5 by over 0.1 eV. In a small cell, VASP's HSE06 repeated 172 sums of the two relaxation energies to 0.3% of their mean in the wider gaps, and to 0.5% in the narrower. In one more it ended in another electronic state, and was 55% higher. A barrier that rests on an extended curve is rough. Searching 61 defects again, with three times the random moves, found a lower state at 7 of their 183 stable charges (4%).", "definitions": "Q is the mass-weighted distance along the straight line from the higher charge's minimum (x = 0) to the lower's (x = 1). A charge's relaxation energy is its energy at the other's structure above its own minimum. Its phonon energy is from the cell's curvature along Q about that minimum, and its Huang–Rhys factor counts the phonons in its relaxation. A barrier on the curves is the least classical energy at which the two states meet, with the carrier at its band's edge. Tunnelling or a crossing off the line can make a real activation energy far lower, and a repulsive centre's field adds to it. Marcus's is (released − λ)²/4λ, for the mean relaxation energy λ, where the two are within twofold. A capture is inverted if it releases more than the final charge's relaxation energy. Light's energies are vertical ones, between the level and that band's edge. They're given where they lie in the gap and both charges keep the carrier on the defect, and don't show that it glows. A width is at half height, for a Gaussian. It takes one vibration along the line for all those in the cell, and so is narrower than they would give wherever soft and stiff ones both take part. A cross-section is for direct capture by many phonons alone, into one final structure, and is the coefficient over √(3kT/m), with the density-of-states mass. It leaves out capture through excited or hydrogen-like states, other vibrations, Auger capture and light, so a real one can be far larger. The carrier is taken to be in its band, though many oxides trap holes by themselves. A host's atom between the sites, with an empty site beside it, has sometimes just swung aside by about 1 Å, with its bonds whole. A small v is a vacancy.", "notes_with_values_in_HSE06_unless_they_name_another_method": ["Some of these results are doubtful; see the notes after them."], "band_gap_eV": {"HSE06": 7.82, "DD-r²SCAN": 10.58, "HISS": 8.97, "r²SCAN": 6.61}, "level_above_valence_band_eV": {"HSE06": 6.54, "DD-r²SCAN": 8.7, "HISS": 7.43, "r²SCAN": 5.73}, "distance_between_the_minima_u½Å": {"HSE06": 9.82, "DD-r²SCAN": 11.18, "HISS": 10.34, "r²SCAN": 9.7}, "longest_move_of_an_atom_Å": {"HSE06": 1.23, "DD-r²SCAN": 1.5, "HISS": 1.33, "r²SCAN": 1.25}, "part_of_each_relaxation_energy_from_ions_beyond_the_cell_eV": 0.33, "states": [{"charge": -1, "net_spin_μB": 1, "structure_in_HSE06": "One Na lies between the sites, with 6 O at 2.14 to 2.49 Å and 1 B at 2.67 Å. One B lies on a 4-fold site of Si, with 4 O at 1.44 to 1.51 Å. Those two atoms are 2.67 Å apart.", "relaxation_energy_eV": {"HSE06": 3.77, "DD-r²SCAN": 4.89, "HISS": 4.28, "r²SCAN": 3.58}, "phonon_energy_meV": {"HSE06": 35, "DD-r²SCAN": 38, "HISS": 37, "r²SCAN": 35}, "Huang_Rhys_factor": {"HSE06": 100.0, "DD-r²SCAN": 120.0, "HISS": 110.0, "r²SCAN": 94.0}}, {"charge": -2, "net_spin_μB": 0, "structure_in_HSE06": "One Na lies between the sites, with 6 O at 2.18 to 2.73 Å and 1 B at 2.75 Å. One O lies between the sites, with 2 Si at 1.65 to 1.74 Å. One B lies on a 4-fold site of Si, with 4 O at 1.43 to 1.50 Å. A 2-fold site of O is empty, 3.74 Å from the Na, 1.59 Å from the O and 6.18 Å from the B. Of the host's other atoms, these have drawn together: Si–Si from 3.06 to 2.38 Å.", "relaxation_is_a_rough_one_from_an_extended_curve_in": "r²SCAN", "relaxation_energy_eV": {"HSE06": 2.53, "DD-r²SCAN": 2.68, "HISS": 2.8, "r²SCAN": 2.45}, "phonon_energy_meV": {"HSE06": 48, "DD-r²SCAN": 47, "HISS": 49, "r²SCAN": 48}, "Huang_Rhys_factor": {"HSE06": 48.0, "DD-r²SCAN": 52.0, "HISS": 53.0, "r²SCAN": 47.0}}], "electron_capture": {"reaction": "B_Si–Na_i(-1) + e⁻ → B_Si–Na_i(-2)", "centre": "repulsive", "energy_released_eV": {"HSE06": 1.28, "DD-r²SCAN": 1.88, "HISS": 1.54, "r²SCAN": 0.87}, "barrier_on_the_curves_eV": {"HSE06": 1.01, "DD-r²SCAN": 0.47, "HISS": 1.09, "r²SCAN": 1.22}, "Marcus's_barrier_eV": {"HSE06": 0.28, "DD-r²SCAN": 0.24, "HISS": 0.28, "r²SCAN": 0.38}, "absorbed_light_that_frees_the_carrier_eV": {"HSE06": 5.06, "DD-r²SCAN": 6.77, "HISS": 5.82, "r²SCAN": 4.45}, "doubts_on_the_cross_section": "A point charge overstates the repulsion of so heavy or weakly screened a carrier.", "direct_multiphonon_cross_section_at_300_K_cm²": {"HSE06": "under 1e-24", "HISS": "under 1e-24", "r²SCAN": "under 1e-24"}, "in_HSE06": {"coupling_eV_per_u½Å": 0.062, "coupling_taken_at": "B_Si–Na_i(-2)", "Sommerfeld_factor_at_300_K": 3.5e-05}}, "hole_capture": {"reaction": "B_Si–Na_i(-2) + h⁺ → B_Si–Na_i(-1)", "centre": "attractive", "energy_released_eV": {"HSE06": 6.54, "DD-r²SCAN": 8.7, "HISS": 7.43, "r²SCAN": 5.73}, "barrier_on_the_curves_eV": {"HSE06": "not found, as too few points count", "DD-r²SCAN": "not found, as too few points count", "HISS": "not found, as too few points count", "r²SCAN": "not found, as too few points count"}, "Marcus's_barrier_eV": {"HSE06": 0.91, "DD-r²SCAN": 1.59, "HISS": 1.07, "r²SCAN": 0.61}, "emitted_light_eV": {"HSE06": 2.77, "DD-r²SCAN": 3.81, "HISS": 3.16, "r²SCAN": 2.16}, "its_width_at_0_K_eV": {"HSE06": 0.57, "DD-r²SCAN": 0.57, "HISS": 0.58, "r²SCAN": 0.54}, "no_cross_section": "The curves give none."}, "agreement_between_methods": {"the_level_lies": {"in the gap's upper half": "HSE06, DD-r²SCAN, HISS and r²SCAN"}, "the_electron's_capture_is": {"not inverted": "HSE06, DD-r²SCAN, HISS and r²SCAN"}, "the_hole's_capture_is": {"inverted": "HSE06, DD-r²SCAN, HISS and r²SCAN"}, "range_of_λ_among_the_hybrids_as_percent_of_its_mean": 18}, "atoms_in_HSE06": {"orbital_that_takes_the_carrier": "By Löwdin's projections at x = 0.5 and one k-point, which can make like atoms differ, it has 26% on Si1 (mostly p), 23% on O8 (mostly p), 22% on Si2 (mostly p), 6% on O9 (mostly p) and 5% on O5 (mostly p), and 2% on the half of the atoms that is furthest from the defect.", "bonds_and_near_distances_that_change_most_Å_from_-1_to_-2": ["O8–Si3 3.219 → 1.736", "Si2–O8 1.611 → 2.638", "Si1–Si2 2.833 → 2.376", "O6–Na1 2.370 → 2.677", "O5–Si1 1.751 → 2.042", "O7–Na1 2.494 → 2.732"], "columns": "atom | place at x = 0, in Å from the defect's middle | move to x = 1, in Å | moments at x = 0 and 1, in μB | Bader charges likewise", "nearest_atoms": ["Na1 | 0.64 -1.07 0.47 | 0.07 -0.20 -0.36 | 0.01 0.00 | 0.87 0.88", "B1 | -0.64 1.07 -0.47 | 0.00 -0.02 0.00 | 0.00 0.00 | 2.46 2.46", "O1 | -1.41 1.52 -1.59 | -0.09 0.01 0.09 | 0.00 0.00 | -1.65 -1.66", "O2 | -0.51 2.08 0.56 | 0.04 -0.04 0.02 | 0.00 0.00 | -1.66 -1.66", "O3 | 0.71 0.65 -0.96 | -0.02 0.01 -0.09 | 0.00 0.00 | -1.65 -1.66", "O4 | -1.26 -0.15 0.16 | 0.08 -0.06 -0.04 | 0.00 0.00 | -1.65 -1.66", "O5 | 0.67 -2.64 -1.12 | 0.47 -0.18 -0.34 | 0.12 0.00 | -1.70 -1.65", "O6 | 2.19 -0.11 1.98 | -0.01 -0.02 0.04 | 0.00 0.00 | -1.68 -1.68", "O7 | -0.94 -1.65 2.31 | 0.07 0.03 -0.01 | 0.00 0.00 | -1.68 -1.69", "Si1 | 2.18 -3.41 -0.67 | 0.51 -0.23 0.27 | 0.47 0.00 | 2.66 2.82", "O8 | 3.85 -3.70 -0.87 | 0.18 -0.74 0.97 | 0.14 0.00 | -1.70 -1.66", "O9 | 3.98 -1.72 -2.79 | -0.06 0.04 -0.17 | 0.02 0.00 | -1.69 -1.68", "Si2 | 4.54 -3.12 -2.21 | -0.34 0.05 0.06 | 0.05 0.00 | 3.33 2.23", "Si3 | 5.51 -5.33 1.36 | -0.37 0.14 -0.15 | 0.00 0.00 | 3.35 3.36"]}, "curves_in_HSE06": {"columns": "x | Q in u½Å | the cell's energy in eV above its own minimum, of B_Si–Na_i(-1) | of B_Si–Na_i(-2). Brackets mark a point that the curve leaves out, as one charge's electrons are changing their state there or before it, and a dash one that wasn't obtained.", "points": ["-0.36 | -3.54 | 2.601 | 4.644", "-0.27 | -2.67 | 1.413 | 3.554", "-0.19 | -1.83 | 0.622 | 2.825", "-0.11 | -1.08 | 0.201 | 2.428", "0.00 | 0.00 | 0.000 | 2.197", "0.10 | 0.98 | 0.126 | 2.208", "0.20 | 1.96 | 0.424 | 2.280", "0.30 | 2.95 | 0.794 | 2.281", "0.40 | 3.93 | 1.170 | 2.140", "0.50 | 4.91 | 1.531 | 1.850", "0.60 | 5.89 | 1.877 | 1.452", "0.70 | 6.87 | 2.214 | 0.996", "0.80 | 7.86 | 2.557 | 0.543", "0.90 | 8.84 | 2.938 | 0.168", "1.00 | 9.82 | 3.440 | 0.000", "1.10 | 10.77 | 4.209 | 0.254", "1.14 | 11.23 | 4.771 | 0.636", "1.20 | 11.79 | (5.733) | 1.454", "1.25 | 12.30 | – | 2.667"]}, "repeats": {"HSE06_in_72_sites_at_one_k_point": {"note": "An atom ended 0.3 Å from its start.", "level_above_valence_band_eV": 6.32, "distance_u½Å": 9.05, "relaxation_energies_eV": [3.6, 2.75], "barriers_eV": {"electron": 0.89, "hole": "not found, as too few points count"}, "sum_of_that_cell's_own_two_relaxation_energies_at_those_structures_eV": {"HSE06 in our DFT code": 5.519, "HSE06 in VASP 6.6.1, at 600 eV": 5.526, "the RPA on HSE06's orbitals, in our DFT code, for which one k-point is rough, above all in a narrow gap": 5.954}}, "HSE06_in_288_sites_at_one_k_point": {"note": "An atom ended 0.4 Å from its start.", "level_above_valence_band_eV": 6.56, "distance_u½Å": 10.29, "relaxation_energies_eV": [3.87, 2.55], "barriers_eV": {"electron": 1.12, "hole": "not found, as too few points count"}, "cross_sections_at_300_K_cm²": {"electron": "under 1e-24"}}, "electron's_barrier_in_HSE06_by_a_search_in_all_coordinates_eV": "0.32"}, "host_crystal": {"primitive_cell_Å": ["4.9192 0.0000 0.0000", "-2.4596 4.2602 0.0000", "0.0000 0.0000 5.4160"], "supercell_matrix": [[-2, 1, 0], [-2, -3, 0], [2, 1, 2]], "nearest_image_Å": 13, "means_over_directions_in_r²SCAN": {"optical_permittivity": 2.4, "static_permittivity": 4.5, "mean_longitudinal_optical_phonon_meV": 124}, "masses_of_one_band_and_valley_in_HSE06": {"electron": {"density_of_states": 0.49, "harmonic_mean": 0.49}, "hole": {"density_of_states": 4.2, "harmonic_mean": 3.0}}}, "notes_on_the_results": {"notes_with_values_in_HSE06_unless_they_name_another_method": ["B_Si–Na_i(-1) is never the lowest charge (a negative U), by at least 0.85 eV: 0 and -2 are equal at 7.45 eV from the valence band's edge.", "At the other charge's structure B_Si–Na_i(-2) has a lower electronic state than the one whose values are given: by 0.05 eV in HISS (net spin 0 μB).", "In B_Si–Na_i(-2) the parts have moved apart.", "When the search's B_Si–Na_i(-2), which is 0.06 eV above the lowest, was given a hole, it relaxed to a state 0.09 eV above the lowest B_Si–Na_i(-1).", "In HSE06 and r²SCAN the charge correction of B_Si–Na_i(-2) is large or fits poorly, so the level is less sure.", "In HSE06, DD-r²SCAN, HISS and r²SCAN a curve has a hump between the minima, so the straight line is a poor path, and its barriers, phonon energies and cross-sections may be far off.", "In DD-r²SCAN an atom ended over 0.25 Å from its start, so the values are for another structure than HSE06's.", "A level that involves a strongly relaxed state can depend on the cell. "]}, "run_times": ["HSE06 relaxation and search for lower electronic states in our DFT code, 4 runs (145 atoms): 26 to 49 s each on one H100.", "HSE06 in our DFT code: both charges' relaxations, the points of both curves, and the searches for lower electronic states, 3 runs (73 to 289 atoms): 107 to 554 s each on one H100.", "HSE06 relaxation of the perfect supercell, and band edges in the primitive cell, in our DFT code, 3 runs (72 to 288 atoms): 14 to 18 s each on one H200.", "HSE06 electron–phonon couplings with the band edges in our DFT code, 2 runs (145 to 289 atoms): 113 to 368 s each on one H100.", "DD-r²SCAN in our DFT code: both charges' relaxations, the points of both curves, and the searches for lower electronic states (145 atoms): 331 s on one H100.", "DD-r²SCAN relaxation of the perfect supercell, and band edges in the primitive cell, in our DFT code (144 atoms): 14 s on one H200.", "HISS in our DFT code: both charges' relaxations, the points of both curves, and the searches for lower electronic states (145 atoms): 261 s on one H100.", "HISS relaxation of the perfect supercell, and band edges in the primitive cell, in our DFT code (144 atoms): 24 s on one H200.", "r²SCAN in our DFT code: both charges' relaxations, the points of both curves, and the searches for lower electronic states (145 atoms): 889 s on 32 vCPUs (AMD EPYC 9755).", "r²SCAN relaxation of the perfect supercell, and band edges in the primitive cell, in our DFT code (144 atoms): 10 s on 32 vCPUs (AMD EPYC).", "HSE06 search for the two states' crossing in all coordinates, in our DFT code (145 atoms): 440 s on one H100.", "two points in the RPA on HSE06's orbitals in our DFT code, in the small cell, 2 runs (73 atoms): 125 to 196 s each on one H100."]}